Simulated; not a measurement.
{"formula": "Ba2AgZn4Al3", "space_group": "P-4m2", "property": "orbital make-up of the electronic states", "method": {"name": "r²SCAN, with Löwdin's projections of the states", "program": "our DFT code", "known_error": "In our tests on 61 crystals, our DFT code and VASP agreed within 0.05 eV on a centre and 1 point on a share nine times in ten, but another choice of orbitals often changes a share by 10 to 60% of itself, and typically moves a centre by 0.1 eV, or by 0.3 for an early metal's d and 0.7 for a metal's p."}, "notes": ["Our DFT code projects the states on free atoms' orbitals, made orthogonal by Löwdin's method, and our own script averages over energy, so counts and shares are approximate.", "A shell's centre is the mean energy of the middle 80% of its filled states, over all its element's atoms, and its marks are the means around their 10% and 90% points. Its count includes its share of the bonds, so a formally empty shell has one too.", "In our tests against measurement (in arXiv:1505.05245 and arXiv:2007.11150), r²SCAN put the d states of Zn and Cd 1.6 to 3.2 eV too high.", "Energies are from the Fermi level, and states are counted down to −12 eV, or −17 for Ba 5p, Zn 3d and Al 3p. A shell may have gaps between its marks, so its centre is a mean and needn't be a level. Weight in a distant band can pull a mark far out, and the centre too.", "Densities of states are of both spins, and are converged to about 5%, except beside narrow peaks and in dips. Those at the Fermi level are averaged over about 0.1 eV, so beside a steep edge they take in its tail.", "The rest of the states lies in shells that aren't named, such as most elements' outer s, or in no orbital, as between the atoms. Most metals' empty p shells aren't projected on, so their neighbours' counts and shares take in part of that weight.", "The empty d shell of Ba is projected on for the shares, and not for the counts.", "The d shell of Ba is wide enough to take in part of the neighbours' states, so its weight at the Fermi level can be too high.", "These states are calculated without spin–orbit coupling, which would split Ba 5p."], "structure": {"cell": {"a": 4.598, "c": 10.76}, "sites": [["Ba", "2g", 0, 0.5, 0.2517], ["Ag", "1a", 0, 0, 0], ["Zn", "1c", 0.5, 0.5, 0.5], ["Zn", "1d", 0, 0, 0.5], ["Zn", "2g", 0, 0.5, 0.8739], ["Al", "1b", 0.5, 0.5, 0], ["Al", "2g", 0, 0.5, 0.6236]], "relaxed_in": "r²SCAN", "starting_structure": "a calculated one from the Alexandria database"}, "values": {"filled_shells": {"Ba 5p": {"electrons_per_atom": 6.0, "centre_eV": -13.37, "lower_mark_eV": -13.5, "upper_mark_eV": -12.6}, "Ag 4d": {"electrons_per_atom": 9.9, "centre_eV": -5.03, "lower_mark_eV": -6.0, "upper_mark_eV": -4.2}, "Zn 3d": {"electrons_per_atom": 10.0, "centre_eV": -7.32, "lower_mark_eV": -7.5, "upper_mark_eV": -7.1}, "Al 3p": {"electrons_per_atom": 3.2, "centre_eV": -1.99, "lower_mark_eV": -6.3, "upper_mark_eV": -0.3}}, "states_at_the_fermi_level_per_eV_per_atom": 0.4, "mean_states_per_eV_per_atom_in_ranges_from_the_fermi_level": {"−1.5 to 0 eV": 0.51, "−0.3 to 0 eV": 0.5, "0 to 0.3 eV": 0.37, "0 to 1.5 eV": 0.36}, "shares_at_the_fermi_level_percent": {"Al 3p": 44, "Ba 5d": 32, "Ag 4d": 1, "Zn 3d": 1, "the rest": 22}, "states_at_the_fermi_level_per_eV_per_atom_of_its_element": {"Ba 5d": 0.65, "Ag 4d": 0.042, "Zn 3d": 0.01, "Al 3p": 0.6}}, "ground_state": {"method": "r²SCAN", "program": "our DFT code", "energy_above_hull_meV_per_atom": 59, "magnetic_order": "none"}, "notes_on_the_results": {"notes": ["Within 1.5 eV of the Fermi level the density of states, per eV and atom and averaged over about 0.1 eV, is highest (0.73) at −0.60 eV. It stays above half of that from −1.63 to +0.08 eV, which reaches beyond those 1.5 eV. Within 1.5 eV of the Fermi level it is lowest (0.23) at +1.30 eV."]}, "run_times": {"this_property": ["Our DFT code, r²SCAN single point with density of states, 2 runs (10 atoms, 256 k-points, 1,176-point k-mesh for the density of states): 28 to 30 s each on 16 vCPUs (AMD EPYC).", "Of these, the runs added for the analysis of the shells (methods run: r²SCAN) used 7.5 vCPU-minutes.", "Of these, the runs added for the analysis of the Fermi level (methods run: r²SCAN) used 8.0 vCPU-minutes.", "A calculation may also rest on runs that weren't added for it."]}}